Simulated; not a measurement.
{"formula": "C13H11Cl2N2Sb", "space_group": "P2_1/m", "property": "electric field gradients and quadrupole couplings", "method": {"name": "r²SCAN+rVV10", "program": "dft", "known_error": "In our tests on 74 crystals, 83 quadrupole couplings of various elements lay typically 10% from the measured ones, and within 25% four times in five, though small ones can be far off."}, "notes": ["The gradients are for atoms at rest. Vzz is the tensor's principal value of largest size. A coupling is the size of eQVzz/h, for the isotope's tabulated quadrupole moment Q (Stone, IAEA, INDC(NDS)-0833, 2021). A site's number counts its element's sites in the structure's order.", "Spin–orbit coupling is left out, which can move the gradients at and beside Sb. In our tests it moved some heavy elements' by next to nothing, and Bi's in Bi₂Se₃ by over half.", "Our tests had no ²H, and no ¹⁴N in a molecule. Where water or a CH₃, NH₃ or NH₄ group turns, a measured coupling is an average, and can be far smaller.", "The remaining notes are on the crystal's structure and ground state.", "In a crystal of molecules, the gap in r²SCAN+rVV10 was typically 35 to 45% narrower than by G₀W₀ in our tests."], "caution": "Some of these results are doubtful; see the notes after them.", "structure": {"cell": {"a": 5.364, "b": 15.98, "c": 7.607, "beta": 96.16}, "sites": [["N", "4f", 0.1335, 0.1648, 0.1403], ["H", "2e", 0.1674, 0.25, 0.6466], ["H", "4f", 0.0087, 0.5333, 0.2436], ["H", "4f", 0.0302, 0.6941, 0.2196], ["H", "4f", 0.2815, 0.0525, 0.0701], ["H", "4f", 0.3066, 0.5383, 0.5891], ["H", "4f", 0.4905, 0.6726, 0.4951], ["C", "2e", 0.084, 0.25, 0.7711], ["C", "4f", 0.0082, 0.5342, 0.7554], ["C", "4f", 0.0287, 0.7053, 0.765], ["C", "4f", 0.146, 0.0818, 0.1465], ["C", "4f", 0.1807, 0.5739, 0.663], ["C", "4f", 0.194, 0.6617, 0.6646], ["C", "4f", 0.366, 0.7075, 0.5713], ["Sb", "2e", 0.3882, 0.25, 0.9771], ["Cl", "4f", 0.4736, 0.6088, 0.1736]], "relaxed_in": "r²SCAN+rVV10", "starting_structure": "a measured one from the Crystallography Open Database"}, "values": {"sites": {"N": {"Vzz_1e21_V_per_m2": -5.39, "asymmetry": 0.06, "isotope": "14N", "quadrupole_coupling_size_MHz": 2.67, "highest_NQR_line_MHz": 2.04}, "H1": {"Vzz_1e21_V_per_m2": 2.92, "asymmetry": 0.0, "isotope": "2H", "quadrupole_coupling_size_MHz": 0.202, "highest_NQR_line_MHz": 0.151}, "H2": {"Vzz_1e21_V_per_m2": 2.85, "asymmetry": 0.05, "isotope": "2H", "quadrupole_coupling_size_MHz": 0.197, "highest_NQR_line_MHz": 0.15}, "H3": {"Vzz_1e21_V_per_m2": 2.81, "asymmetry": 0.01, "isotope": "2H", "quadrupole_coupling_size_MHz": 0.194, "highest_NQR_line_MHz": 0.146}, "H4": {"Vzz_1e21_V_per_m2": 2.66, "asymmetry": 0.06, "isotope": "2H", "quadrupole_coupling_size_MHz": 0.184, "highest_NQR_line_MHz": 0.141}, "H5": {"Vzz_1e21_V_per_m2": 2.83, "asymmetry": 0.04, "isotope": "2H", "quadrupole_coupling_size_MHz": 0.196, "highest_NQR_line_MHz": 0.149}, "H6": {"Vzz_1e21_V_per_m2": 2.77, "asymmetry": 0.08, "isotope": "2H", "quadrupole_coupling_size_MHz": 0.191, "highest_NQR_line_MHz": 0.147}, "C1": {"Vzz_1e21_V_per_m2": 0.93, "asymmetry": 0.47}, "C2": {"Vzz_1e21_V_per_m2": 3.24, "asymmetry": 0.16}, "C3": {"Vzz_1e21_V_per_m2": -2.18, "asymmetry": 0.83}, "C4": {"Vzz_1e21_V_per_m2": 3.54, "asymmetry": 0.88}, "C5": {"Vzz_1e21_V_per_m2": 3.94, "asymmetry": 0.16}, "C6": {"Vzz_1e21_V_per_m2": 2.86, "asymmetry": 0.2}, "C7": {"Vzz_1e21_V_per_m2": 3.08, "asymmetry": 0.39}, "Sb": {"Vzz_1e21_V_per_m2": -71.1, "asymmetry": 0.04, "isotope": "121Sb", "quadrupole_coupling_size_MHz": 933, "highest_NQR_line_MHz": 280}, "Cl": {"Vzz_1e21_V_per_m2": 9.5, "asymmetry": 0.18, "Vzz_axis": "towards a neighbouring Sb", "isotope": "35Cl", "quadrupole_coupling_size_MHz": 18.8, "highest_NQR_line_MHz": 9.44}}}, "ground_state": {"method": "r²SCAN+rVV10", "program": "dft", "energy_above_hull_meV_per_atom": 206, "magnetic_order": "none"}, "notes_on_the_results": {"notes": ["By Löwdin's projections, Cl's p orbital along the axis of Vzz holds 1.74 electrons, and the two across it 1.94 each on average. These counts move charge from anions to cations, so they compare only between sites with like neighbours, and to about 0.03 electron. In our tests an imbalance of under 0.2 electron followed the gradient poorly.", "Where the asymmetry is near 1, Vzz's sign and axis say little."]}, "run_times": {"this_property": ["r²SCAN+rVV10 single point with electric field gradients (58 atoms, 72 k-points): 21 s on 16 vCPUs (AMD EPYC).", "r²SCAN+rVV10 single point (58 atoms, 72 k-points): 33 s on 16 vCPUs (AMD EPYC).", "Together these used 14 vCPU-minutes."]}}